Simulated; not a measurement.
{"formula": "MnSeO3", "space_group": "P2_1/c", "property": "refractive index and optical absorption", "method": {"name": "r²SCAN+U by independent particles, moved to HSE06's gap, without excitons, local fields, phonons or spin–orbit coupling", "program": "dft", "known_error": "We have no test on magnets, and in our tests on 54 other crystals with direct gaps over 1.2 eV, it missed the refractive index measured below the gap by 3% on average."}, "notes": ["In a magnet one shift for all transitions is crude, and those within an ion's own shell, which colour many such crystals, are missing.", "The onsets share the error of HSE06's gap. We have no test on such salts of divalent manganese, and in our tests on ten ionic halides without moments, to which it gave 4 to 6 eV, HSE06 was 1.1 to 2.6 eV narrower than the measured band gap.", "Coordinates of k are in the reciprocal axes of the conventional cell.", "The remaining notes are on the crystal's structure and ground state.", "In our tests on oxides of divalent Mn or Ni, the gap in r²SCAN with a U was mostly too narrow, by up to 1.8 eV.", "r²SCAN+U can choose the wrong magnetic order, or give one to a crystal that really has none."], "values": {"refractive_index_at_long_wavelengths": 1.87, "electronic_permittivity": 3.48, "refractive_index_at_589_nm": 1.9, "refractive_index_at_589_nm_by_polarisation": {"along b": 1.88, "at 11° from a": 1.89, "at 24° from c": 1.94}, "birefringence_at_long_wavelengths": 0.057, "birefringence_at_589_nm": 0.065, "abbe_number": 31, "onset_of_direct_absorption_at_1_per_μm_eV": 4.47, "onset_above_band_gap_eV": 0.15, "onset_of_direct_absorption_at_10_per_μm_eV": 5.15, "direct_absorption_at_589_nm_per_μm": 0, "efficiency_of_an_ideal_solar_cell_0.5_μm_thick_by_direct_absorption_percent": 0.0}, "structure": {"cell": {"a": 8.057, "b": 8.353, "c": 10.51, "beta": 125.01}, "sites": [["Mn", "4e", 0.0253, 0.204, 0.0147], ["Mn", "4e", 0.3034, 0.1196, 0.8761], ["Se", "4e", 0.1383, 0.5031, 0.8314], ["Se", "4e", 0.4331, 0.6302, 0.21], ["O", "4e", 0.0287, 0.5119, 0.369], ["O", "4e", 0.0304, 0.0889, 0.641], ["O", "4e", 0.144, 0.1855, 0.3959], ["O", "4e", 0.2887, 0.705, 0.6555], ["O", "4e", 0.3381, 0.2096, 0.2337], ["O", "4e", 0.4719, 0.5849, 0.3845]], "relaxed_in": "r²SCAN+U (U = 1.7 eV on Mn)", "starting_structure": "a measured one from the Crystallography Open Database"}, "ground_state": {"method": "r²SCAN+U", "program": "dft", "energy_above_hull_meV_per_atom": 0, "magnetic_order": "antiferromagnetic"}, "notes_on_the_results": {"notes": ["Every transition is moved up by 0.99 eV, which makes the least direct gap 4.34 eV, as in HSE06. That is also its band gap, to within 0.02 eV.", "The transition across r²SCAN+U's least direct gap, at a point near k = (0.03, 0.42, 0.07), is weak: its Kane energy 2|p|²/m is 0.04 eV, as a mean over polarisations. The first transition at that point whose mean Kane energy is 1 eV or more lies 1.90 eV higher.", "Some polarisation reaches 1 per μm at 4.37 eV, and at 4.65 eV all of them do, a spread of 0.28 eV. The first polarisation lies at 62° from c and the last along b, 90° apart.", "Up to 11 eV, the mean ε₂, smoothed by 0.1 eV, has a peak of 3.8 at 7.9 eV."]}, "run_times": {"this_property": ["HSE06 single point with band energies (40 atoms, 12 k-points, bands at 9 k-points, spin-polarised): 85 s on 32 vCPUs (AMD EPYC).", "r²SCAN+U single point with independent-particle optics (40 atoms, 72 k-points, 36-point k-mesh for the optics, 358 bands, k·p interpolation between the k-points, spin-polarised): 3.4 min on 16 vCPUs (AMD EPYC).", "r²SCAN+U single point with independent-particle optics (40 atoms, 72 k-points, 1 k-point for the optics, 104 empty bands, spin-polarised): 3.1 min on 16 vCPUs (AMD EPYC).", "Together these used 2.5 vCPU-hours."]}}